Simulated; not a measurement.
{"formula": "BaCa2Mg3", "space_group": "P4/mmm", "property": "orbital make-up of the electronic states", "method": {"name": "r²SCAN, with Löwdin's projections of the states", "program": "our DFT code", "known_error": "In our tests on 61 crystals, our DFT code and VASP agreed within 0.05 eV on a centre and 1 point on a share nine times in ten, but another choice of orbitals often changes a share by 10 to 60% of itself, and typically moves a centre by 0.1 eV, or by 0.3 for an early metal's d and 0.7 for a metal's p."}, "notes": ["Our DFT code projects the states on free atoms' orbitals, made orthogonal by Löwdin's method, and our own script averages over energy, so counts and shares are approximate.", "A shell's centre is the mean energy of the middle 80% of its filled states, over all its element's atoms, and its marks are the means around their 10% and 90% points. Its count includes its share of the bonds, so a formally empty shell has one too.", "Energies are from the Fermi level, and states are counted down to −17 eV. A shell may have gaps between its marks, so its centre is a mean and needn't be a level. Weight in a distant band can pull a mark far out, and the centre too.", "Densities of states are of both spins, and are converged to about 5%, except beside narrow peaks and in dips. Those at the Fermi level are averaged over about 0.1 eV, so beside a steep edge they take in its tail.", "The empty d shells of Ba and Ca are projected on for the shares, and not for the counts.", "The d shells of Ba and Ca are wide enough to take in part of the neighbours' states, so their weight at the Fermi level can be too high.", "These states are calculated without spin–orbit coupling, which would split Ba 5p."], "caution": "Some of these results are doubtful; see the notes after them.", "values": {"filled_shells": {"Ba 5p": {"electrons_per_atom": 6.0, "centre_eV": -14.16, "lower_mark_eV": -14.4, "upper_mark_eV": -14.0}}, "states_at_the_fermi_level_per_eV_per_atom": 0.95, "mean_states_per_eV_per_atom_in_ranges_from_the_fermi_level": {"−1.5 to 0 eV": 0.64, "−0.3 to 0 eV": 0.96, "0 to 0.3 eV": 0.75, "0 to 1.5 eV": 0.7}, "shares_at_the_fermi_level_percent": {"Ca 3d": 30, "Ba 5d": 23, "the rest": 47}, "states_at_the_fermi_level_per_eV_per_atom_of_its_element": {"Ba 5d": 1.32, "Ca 3d": 0.84}}, "structure": {"cell": {"a": 4.073, "c": 12.522}, "sites": [["Ba", "1a", 0, 0, 0], ["Ca", "2g", 0, 0, 0.344], ["Mg", "1d", 0.5, 0.5, 0.5], ["Mg", "2h", 0.5, 0.5, 0.1978]], "relaxed_in": "r²SCAN", "starting_structure": "a calculated one from the Alexandria database"}, "ground_state": {"method": "r²SCAN", "program": "our DFT code", "energy_above_hull_meV_per_atom": 37, "magnetic_order": "none"}, "notes_on_the_results": {"notes": ["Within 1.5 eV of the Fermi level the density of states, per eV and atom and averaged over about 0.1 eV, is highest (1.04) at −0.05 eV. Within 1.5 eV of the Fermi level it is lowest (0.34) at the lower end of that range.", "The rest of the states lies in shells that aren't named, such as most elements' outer s, or in no orbital, as between the atoms. At the Fermi level it is so large that the named shells are a poor description. Most metals' empty p shells aren't projected on, so their neighbours' counts and shares take in part of that weight."]}, "run_times": {"this_property": ["Our DFT code, r²SCAN single point with density of states, 2 runs (6 atoms, 243 k-points, 1,536-point k-mesh for the density of states): 31 to 34 s each on 4 vCPUs (AMD EPYC).", "Of these, the runs added for the analysis of the shells (methods run: r²SCAN) used 2.1 vCPU-minutes.", "Of these, the runs added for the analysis of the Fermi level (methods run: r²SCAN) used 2.3 vCPU-minutes.", "A calculation may also rest on runs that weren't added for it."]}}